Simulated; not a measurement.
{"formula": "Ba2In2O5", "space_group": "P4/mmm", "property": "band gap under pressure", "method": {"name": "r²SCAN, from cells of slightly less and more volume with the shape and atoms relaxed, at 0 K", "program": "dft", "known_error": "In our tests of r²SCAN on nine mostly stiff crystals without moments, the gap's dE/d ln V was on average 1.0 eV from the measured one and its dE/dP 7 meV per GPa, though a soft crystal's error per GPa can be many times that."}, "notes": ["The remaining notes are on the crystal's structure and ground state.", "The gap of an oxide of Zn, Cd, In or tetravalent Sn in r²SCAN is often half the real one."], "caution": "The crystal's structure or ground state is in some doubt; see the notes after the results.", "structure": {"cell": {"a": 4.212, "c": 8.351}, "sites": [["Ba", "1a", 0, 0, 0], ["Ba", "1b", 0, 0, 0.5], ["In", "2h", 0.5, 0.5, 0.2465], ["O", "1c", 0.5, 0.5, 0], ["O", "4i", 0, 0.5, 0.2838]], "relaxed_in": "r²SCAN", "starting_structure": "a calculated one from the Open Quantum Materials Database"}, "values": {"gap_slope_with_pressure_meV_per_GPa": 9.7, "gap_slope_with_log_volume_eV": -1.01, "least_direct_gap_slope_with_log_volume_eV": -3.66, "hydrostatic_bulk_modulus_GPa": 104}, "ground_state": {"method": "r²SCAN", "program": "dft", "energy_above_hull_meV_per_atom": 44, "band_gap_eV": 0.72, "magnetic_order": "none"}, "notes_on_the_results": {"notes": ["With 2% less and more volume (steps of 0.02 in ln V), and the shape and atoms relaxed, the pressure changes by +2.16 and −2.00 GPa, which is a bulk modulus of 104 GPa. Each 1% of volume changes a by 0.23% and c by 0.54%.", "The r²SCAN gap changes by +18 meV when squeezed and by −23 meV when stretched, so dE/d ln V is −1.01 eV and dE/dP is 9.7 meV per GPa.", "The least direct gap changes by +71 meV when squeezed and by −75 meV when stretched, so its dE/d ln V is −3.66 eV and its dE/dP is 35.2 meV per GPa.", "The remaining notes are on the crystal's structure and ground state.", "Another structure of this formula, one from the Materials Project in space group Ima2, lies 43 meV per atom below the crystal."]}, "run_times": {"this_property": ["r²SCAN relaxation in a fixed cell, 5 runs (9 atoms, 294 k-points): from 21 s (1 step) to 34 s (4 steps) on 4 vCPUs (Intel Xeon), summing to 2.3 min.", "r²SCAN single point with band energies, 3 runs (9 atoms, 144 k-points, bands at 25 k-points): 10 to 17 s each on 4 vCPUs, summing to 43 s.", "Together these used 12 vCPU-minutes."]}}